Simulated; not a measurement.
{"formula": "Y3ONS2", "space_group": "C2/m", "property": "lattice thermal conductivity", "of": {"temperature_K": 300}, "method": {"name": "the phonons' Boltzmann equation with three-phonon, four-phonon and isotope scattering, and wave-like tunnelling between branches, on forces from r²SCAN", "program": "The DFT code, phono3py 4.13 and FourPhonon 1.3, with our own scripts for the force constants", "known_error": "In our test of r²SCAN near 300 K on 44 crystals that are bonded in three dimensions, it lay typically 13% above single crystals' measured values and 50% above polycrystals', and one in ten was off by a factor of 2."}, "notes": ["The crystal is taken as perfectly ordered, and any mixing of its elements on one kind of site, as in a solid solution, would usually lower the conductivity, and greatly if their masses differ widely.", "The conductivity is a mean over directions, for the perfect lattice as it is at 0 K, whether or not that survives to this temperature.", "The force constants were fitted to the forces in 100 randomly displaced supercells, with Born charges found by perturbation theory with r²SCAN.", "The strongest bonds set the cubic forces' share, which says little of a loosely held atom.", "The carriers' medians are weighted by the heat that each mode carries, and that of the free path needn't be the product of the other two. These medians follow whichever modes still carry the heat, so more scattering can raise them.", "The carriers' speed along a direction is only its part that way, and the figures that name no direction are of the mean.", "Branches are counted from the lowest at each wavevector.", "The phonons' mesh has 630 wavevectors, and a listed mode's share of the heat is that of all its equivalent wavevectors together. The modes nearest Γ also stand for the longer waves that the mesh misses, so their shares, and those of the lowest frequencies, depend on the mesh.", "Tunnelling between branches is in the conductivity, and is left out of the shares of the heat and of the medians.", "An element's sites are numbered in the order in which the structure lists them.", "Wavevectors q are in the reciprocal axes of the conventional cell.", "The remaining notes are on the crystal's structure and ground state.", "The gap in r²SCAN is typically 20 to 30% too narrow, by our tests."], "structure": {"cell": {"a": 15.134, "b": 3.825, "c": 9.522, "beta": 99.54}, "sites": [["Y", "4i", 0.0524, 0, 0.2625], ["Y", "4i", 0.1967, 0, 0.672], ["Y", "4i", 0.3895, 0, 0.0555], ["O", "4i", 0.4599, 0, 0.8613], ["N", "4i", 0.0951, 0, 0.8055], ["S", "4i", 0.2152, 0, 0.1519], ["S", "4i", 0.3648, 0, 0.5302]], "relaxed_in": "r²SCAN", "starting_structure": "a calculated one, made by putting other elements into a structure from the Materials Project or the Crystallography Open Database and relaxing it with the learned potential PET-OMat"}, "values": {"conductivity_W_per_m_K": 7.7, "conductivity_by_axis_W_per_m_K": {"a": 6.6, "b": 11, "c": 5.2}, "isotopically_pure_conductivity_W_per_m_K": 7.7, "conductivity_in_100_nm_grains_W_per_m_K": 4.7, "conductivity_by_axis_within_one_100_nm_grain_W_per_m_K": {"a": 3.8, "b": 7.4, "c": 3.0}, "frequency_below_which_heat_is_carried_in_100_nm_grains_cm-1": {"50%": 86, "90%": 186}, "percent_of_heat_by_the_lowest_three_branches_in_100_nm_grains": 58, "lattice_thermal_diffusivity_mm2_per_s": 4.2, "isochoric_heat_capacity_MJ_per_m3_K": 1.82, "heat_carriers": {"median_free_path_nm": 55, "median_speed_km_per_s": 3.1, "median_lifetime_ps": 17, "percent_of_heat_capacity_that_carries_half_the_heat": 1.2}, "heat_carriers_along_the_best_direction": {"median_speed_km_per_s": 2.2, "median_lifetime_ps": 14, "percent_of_heat_capacity_that_carries_half_the_heat": 1.3}, "heat_carriers_along_the_worst_direction": {"median_speed_km_per_s": 2.1, "median_lifetime_ps": 21, "percent_of_heat_capacity_that_carries_half_the_heat": 0.42}, "frequency_below_which_heat_is_carried_cm-1": {"50%": 66, "90%": 157}, "percent_of_heat_by_frequency_cm-1": {"0 to 25": 5, "25 to 50": 27, "50 to 75": 25, "75 to 100": 19, "100 to 125": 9, "125 to 150": 4, "150 to 175": 4, "175 to 200": 2, "200 to 225": 1, "over 225": 5}, "percent_of_heat_by_branch": {"1": 23, "2": 26, "3": 23, "4": 5, "5": 4, "6": 3, "7 to 42": 17}, "modes_that_carry_the_most_heat": [{"branch": 3, "at": "q = (0, 1/15, 0)", "equivalent_wavevectors": 2, "frequency_cm-1": 38, "speed_km_per_s": 6.4, "lifetime_ps": 62, "percent_of_heat": 2.8}, {"branch": 2, "at": "q = (0, 1/15, 1/7)", "equivalent_wavevectors": 4, "frequency_cm-1": 28, "speed_km_per_s": 3.5, "lifetime_ps": 94, "percent_of_heat": 2.2}, {"branch": 2, "at": "q = (1/3, 0, −1/7)", "equivalent_wavevectors": 2, "frequency_cm-1": 29, "speed_km_per_s": 3.4, "lifetime_ps": 150, "percent_of_heat": 2.2}, {"branch": 3, "at": "q = (0, 0, 1/7)", "equivalent_wavevectors": 2, "frequency_cm-1": 31, "speed_km_per_s": 6.0, "lifetime_ps": 65, "percent_of_heat": 2.2}, {"branch": 3, "at": "q = (1/3, 0, 0)", "equivalent_wavevectors": 2, "frequency_cm-1": 44, "speed_km_per_s": 5.8, "lifetime_ps": 40, "percent_of_heat": 2.0}, {"branch": 3, "at": "q = (1/3, 1/15, 0)", "equivalent_wavevectors": 4, "frequency_cm-1": 58, "speed_km_per_s": 5.7, "lifetime_ps": 22, "percent_of_heat": 1.6}, {"branch": 1, "at": "q = (0, 1/15, 1/7)", "equivalent_wavevectors": 4, "frequency_cm-1": 24, "speed_km_per_s": 3.1, "lifetime_ps": 82, "percent_of_heat": 1.5}, {"branch": 3, "at": "q = (1/3, 1/15, −1/7)", "equivalent_wavevectors": 4, "frequency_cm-1": 58, "speed_km_per_s": 5.4, "lifetime_ps": 23, "percent_of_heat": 1.4}], "heat_capacity_weighted_anharmonic_linewidth_percent_of_frequency": 1.1, "cubic_forces_at_classical_thermal_displacements_percent_of_harmonic": 15, "four_phonon_percent_of_heat_carrying_phonons_scattering": 7, "tunnelling_percent_of_conductivity": 2}, "ground_state": {"method": "r²SCAN", "program": "dft", "energy_above_hull_meV_per_atom": 7, "magnetic_order": "none"}, "notes_on_the_results": {"notes": ["The conductivity would be 8% higher without four-phonon scattering, and 1% lower in the relaxation-time approximation.", "Our own correction for the longest sound waves, which phono3py's mesh samples poorly, gives 11% of the conductivity.", "The grains' walls are taken to scatter every phonon. The conductivity in grains includes 0.19 W/(m K) of tunnelling, which was calculated again with the walls' scattering added to the modes' widths. The values by axis within one grain include tunnelling.", "By the fitted force constants, the lowest optical mode at Γ is 85 cm⁻¹, moving the atoms mostly along a, with 81% of its kinetic energy on Y (50% on Y1 and 20% on Y2) and 12% on S; and the lowest mode of the waves that double the cell, at q = (0, 0, 1/2), is 36 cm⁻¹, moving the atoms mostly along a, with 79% of its kinetic energy on Y (30% on Y1 and 28% on Y3) and 11% on S (10% on S1). Under 40 cm⁻¹ the fit can be off by tens of cm⁻¹, and can hide a weak instability. A mode can be low because its atoms are heavy, so these shares needn't show which atom is held most loosely.", "A separate calculation of its harmonic spectrum, by frozen waves, found no imaginary mode at its own wavevectors."]}, "run_times": {"this_property": ["Drawing of randomly displaced supercells: 2 s on 4 vCPUs (Intel Xeon).", "r²SCAN single point, 64 runs: from 7 s (42 atoms, 2×2×2 k-mesh) to 21 s (70 atoms, 2×2×2 k-mesh) on 16 vCPUs, summing to 11 min.", "r²SCAN single point, 40 runs: from 21 s (70 atoms, 2 k-points) to 26 s (56 atoms, 4 k-points) on 4 vCPUs (AMD EPYC), summing to 15 min.", "r²SCAN DFPT permittivity and Born charges with their ground state (14 atoms, 60 k-points, further k-points of its own for the field's response): 26 s on 16 vCPUs (Intel Xeon).", "phono3py and FourPhonon, phonon Boltzmann transport with three-phonon scattering and randomly sampled four-phonon processes, after a fit of force constants to given forces (14 atoms, 630 three-phonon q-points): 12 min on 16 vCPUs (AMD EPYC).", "Together these used 7.5 vCPU-hours."]}}